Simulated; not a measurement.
{"material": "TiNi on AlGaN₂(0001)", "family": "contacts to nitride semiconductors", "design": {"semiconductor": "AlGaN2", "face": "(0001)", "contact": "TiNi"}, "name": "TiNi on AlGaN₂(0001)", "semiconductor": "AlGaN2", "semiconductor_face": "(0001)", "contact": "TiNi", "contact_structure": "relaxed from COD 9010010", "contact_space_group": "P2_1/m", "spin": "none, so any magnetic order is left out", "terminating_element": null, "segregated_element": null, "method": "Periodic cells of alternating semiconductor and contact, each with two interfaces and its own orientation of the contact, which takes the strain. The learned potential PET-MAD chose each cell's endings and arrangement. Our DFT code then relaxed all but the semiconductor's middle in r²SCAN (PAW, 480 eV). A barrier joins r²SCAN's Fermi level to the bulk's HSE06 band edges through the electrostatic potential in that middle, with spin–orbit coupling in the valence edge. It is the named face's, and the interface energy is the mean of that face's and the opposite one's. The interface energy is against the bulk semiconductor and the strained contact, whose strain energy is the learned potential's, at the chemical potentials given, which are in the middle of any range that is left free, and against the pure element for any added atoms. That with no reservoir has each cell at the potentials that favour it least, of those that the two crystals allow with the difference between the two mixed elements held as given. A relaxation has settled once its forces are under 0.12 eV/Å and the next step promises under 0.03 eV, or once they are under 0.35 eV/Å and two steps have gained under 0.03 eV.", "check_against_measurements": {"summary": "This method failed its comparison with measurements on such contacts. Against published electron barriers of 13 contacts on GaN and AlN, it was 1.16 eV off (root mean square), though studies of n-type and p-type layers differ by more than that among themselves. Within one study, the difference between two contacts was 1.00 eV off, which is worse than the 0.42 eV of predicting none. AlGaN₂, BN, most compounds and interface energies are unchecked. That comparison came before the search was made to favour stoichiometric faces, and a rerun of most of its cases was still worse than predicting none. The calculated gaps of GaN and AlN are 3.15 and 5.61 eV, against a measured 3.43 (Liu et al., MRS Proceedings) and 6.02 (Physical Review B 82, 075208, 2010). So these values are this method's, and aren't known to be a real contact's.", "properties": {}}, "notes": ["across this face the ordered alloy is a stack of pure planes, and each face is tried with only three of its four endings, so which parent compound's layer the contact meets, and a surplus of up to a plane, needn't be a preference", "on this polar face the barrier is rough, as the potential's slope in the semiconductor's middle is followed in a straight line to the face", "every interface is clean and at 0 K; the search lets the outer 3 to 4 Å of each crystal mix, which for a reactive metal can take up most or all of the contact, as that may be only 11 Å thick", "the search is short and can miss the lowest arrangement, and the barriers have no image lowering or band bending", "the k-mesh is shifted to leave out the zone's centre, so states at a band's very edge aren't sampled; a negative barrier means that the Fermi level lies in the band, and its size is rough", "VASP supplied the band edges' small steps from the k-mesh to the true extrema, and the spin–orbit shift", "the two mixed elements' chemical potentials differ as the energies of formation of AlN and GaN do, or as nearly as the contact allows", "in choosing the cells, any more or less N than a stoichiometric face has was priced at whichever end of the semiconductor's range of chemical potentials favours it least", "AlGaN₂ is an ordered crystal, which stands for the alloy with equal parts", "the search could add or remove outer atoms, so the element that meets the contact needn't be the one that usually ends this face"], "caution": "Some of these results are doubtful; see the notes after them.", "electron_barrier_eV": 1.04, "hole_barrier_eV": 3.15, "hse06_band_gap_eV": 4.18, "interface_energy_J_per_m2": -1.07, "interface_energy_with_no_reservoir_J_per_m2": 0.22, "values_are": "means over the cells", "cells_without_a_result": 0, "barrier_standard_error_eV": 0.19, "barrier_standard_error_is": "from the 0.27 eV by which such a contact's cells usually scatter", "chemical_potentials_against_the_elements_eV": {"Al": -2.6, "Ga": -0.65, "N": -0.65, "Ti": -0.41, "Ni": -0.41}, "cells": [{"contact_face": "(001)", "contact_strains_percent": [-1.1, -6.2], "area_angstrom2": 42.8, "formula": "Al20Ga20N46Ni16Ti25", "electron_barrier_eV": 1.08, "hole_barrier_eV": 3.11, "interface_energy_J_per_m2": -1.18, "rough_electron_barrier_at_the_opposite_face_eV": 0.75, "k_mesh": [6, 4, 1], "largest_force_eV_per_angstrom": 0.114, "relaxation_settled": true, "thickest_mixed_layer_angstrom": 1.3, "contact_atoms": 41, "contact_atoms_over_3.6_angstrom_from_the_semiconductors": 17, "structure_from_the_learned_potential": {"lattice_angstrom": [[0.0, 5.448, 0.0], [-7.864, -2.724, 0.0], [2.51, 1.323, 34.651]], "species": ["Ni", "Ni", "Ni", "Ni", "Ti", "Ti", "Ti", "N", "N", "N", "Ti", "Ti", "Ti", "Ti", "Ti", "N", "N", "N", "Ga", "Ga", "Ga", "Ga", "Ga", "N", "N", "N", "N", "N", "Al", "Al", "Al", "Al", "Al", "N", "N", "N", "N", "N", "Ga", "Ga", "Ga", "Ga", "Ga", "N", "N", "N", "N", "N", "Al", "Al", "Al", "Al", "Al", "N", "N", "N", "N", "N", "Ga", "Ga", "Ga", "Ga", "Ga", "N", "N", "N", "N", "N", "Al", "Al", "Al", "Al", "Al", "N", "N", "N", "N", "N", "Ga", "Ga", "Ga", "Ga", "Ga", "Al", "Al", "N", "N", "N", "Al", "Al", "N", "N", "Al", "N", "N", "N", "Ti", "Ti", "N", "N", "Ti", "Ti", "Ti", "Ti", "Ti", "Ti", "Ti", "Ni", "Ni", "Ni", "Ni", "Ni", "Ni", "Ni", "Ni", "Ti", "Ti", "Ti", "Ti", "Ti", "Ti", "Ti", "Ti", "Ni", "Ni", "Ni", "Ni"], "cartesian_positions_angstrom": [[-0.504, 4.661, -14.684], [-4.636, -1.102, -14.486], [-0.395, 1.572, -14.538], [-4.682, 1.978, -14.427], [-6.469, 0.361, -14.372], [-2.195, 2.994, -14.251], [-2.857, 0.267, -14.148], [-1.632, 4.595, -13.006], [-6.173, 1.818, -12.969], [-3.182, 1.832, -12.9], [-6.323, -1.817, -12.281], [-0.046, 3.736, -12.071], [-1.506, 0.948, -11.939], [-4.768, 0.89, -11.929], [-3.071, 3.58, -11.846], [-7.836, -2.666, -10.7], [-6.359, 0.045, -10.669], [-1.436, 2.792, -10.651], [-4.674, -1.054, -9.934], [-6.199, 1.914, -9.844], [-3.257, 1.698, -9.835], [-1.682, 4.644, -9.801], [-7.813, -0.874, -9.795], [-4.724, -0.909, -7.946], [-6.296, 1.82, -7.917], [-7.859, -0.914, -7.906], [-1.564, 4.54, -7.892], [-3.143, 1.816, -7.898], [-6.28, 0.002, -7.319], [-1.573, 2.721, -7.306], [-4.72, 2.732, -7.304], [-3.156, -0.004, -7.299], [0.005, 5.445, -7.293], [-6.289, 0.002, -5.45], [-3.151, -0.002, -5.437], [-4.72, 2.727, -5.439], [-0.0, 0.001, -5.434], [-1.573, 2.724, -5.441], [-7.862, -0.905, -4.746], [-4.722, -0.907, -4.744], [-6.29, 1.816, -4.746], [-1.575, 4.54, -4.745], [-3.147, 1.817, -4.746], [-7.864, -0.908, -2.798], [-4.718, -0.908, -2.798], [-6.291, 1.816, -2.798], [-1.573, 4.54, -2.798], [-3.145, 1.816, -2.798], [-6.291, 0.0, -2.226], [-3.145, 0.0, -2.226], [-4.718, 2.724, -2.226], [0.0, 0.0, -2.226], [-1.573, 2.724, -2.226], [-6.291, 0.0, -0.334], [-3.145, 0.0, -0.334], [-4.718, 2.724, -0.334], [0.0, 0.0, -0.334], [-1.573, 2.724, -0.334], [-7.864, -0.908, 0.334], [-4.718, -0.908, 0.334], [-6.291, 1.816, 0.334], [-1.573, 4.54, 0.334], [-3.145, 1.816, 0.334], [-7.864, -0.908, 2.3], [-4.718, -0.908, 2.3], [-6.291, 1.816, 2.3], [-1.573, 4.54, 2.3], [-3.145, 1.816, 2.3], [-6.291, 0.0, 2.872], [-3.145, 0.0, 2.872], [-4.718, 2.724, 2.872], [0.0, 0.0, 2.872], [-1.573, 2.724, 2.872], [-6.293, 0.003, 4.774], [-3.146, -0.0, 4.78], [-4.72, 2.724, 4.781], [-0.001, 0.0, 4.784], [-1.573, 2.726, 4.774], [-7.864, -0.902, 5.412], [-4.723, -0.905, 5.412], [-6.291, 1.814, 5.419], [-1.574, 4.537, 5.417], [-3.142, 1.819, 5.412], [-6.301, -0.013, 7.973], [-1.565, 2.712, 7.969], [-7.864, -0.901, 7.389], [-4.728, -0.906, 7.398], [-3.137, 1.818, 7.396], [-3.157, 0.004, 7.931], [-4.707, 2.727, 7.931], [-1.576, 4.535, 7.419], [-6.29, 1.81, 7.422], [-0.002, 0.017, 7.926], [-3.178, 0.003, 9.84], [-4.69, 2.728, 9.839], [-7.871, -2.663, 9.832], [-6.298, 1.844, 10.516], [-1.575, 4.562, 10.522], [-1.553, 2.69, 9.899], [-6.32, -0.033, 9.909], [-3.143, 1.787, 10.677], [-4.725, -0.938, 10.675], [-0.008, 1.77, 10.842], [-2.025, 3.157, 13.035], [-5.856, 0.442, 13.017], [-1.978, 0.469, 13.048], [-5.906, 3.186, 13.045], [-3.944, 1.81, 13.568], [-3.935, -0.916, 13.536], [-0.008, 4.512, 13.302], [-0.014, 1.838, 13.548], [-1.975, 1.828, 15.2], [-5.914, -0.894, 15.137], [-1.954, 4.523, 15.116], [-5.917, 1.802, 15.148], [-0.022, 0.44, 15.726], [-3.942, 3.162, 15.825], [-0.008, 3.173, 15.755], [-3.924, 0.416, 15.812], [-2.076, 1.705, 17.86], [-5.983, -1.005, 17.674], [-1.877, 4.422, 17.755], [-5.841, 1.716, 17.808], [-0.022, 0.334, 18.351], [-3.94, 3.234, 18.408], [-0.034, 2.977, 18.401], [-3.937, 0.17, 18.371]]}, "structure_relaxed_in_r2scan": {"lattice_angstrom": [[0.0, 5.448, 0.0], [-7.864, -2.724, 0.0], [3.019, 0.785, 34.737]], "species": ["Ni", "Ni", "Ni", "Ni", "Ti", "Ti", "Ti", "N", "N", "N", "Ti", "Ti", "Ti", "Ti", "Ti", "N", "N", "N", "Ga", "Ga", "Ga", "Ga", "Ga", "N", "N", "N", "N", "N", "Al", "Al", "Al", "Al", "Al", "N", "N", "N", "N", "N", "Ga", "Ga", "Ga", "Ga", "Ga", "N", "N", "N", "N", "N", "Al", "Al", "Al", "Al", "Al", "N", "N", "N", "N", "N", "Ga", "Ga", "Ga", "Ga", "Ga", "N", "N", "N", "N", "N", "Al", "Al", "Al", "Al", "Al", "N", "N", "N", "N", "N", "Ga", "Ga", "Ga", "Ga", "Ga", "Al", "Al", "N", "N", "N", "Al", "Al", "N", "N", "Al", "N", "N", "N", "Ti", "Ti", "N", "N", "Ti", "Ti", "Ti", "Ti", "Ti", "Ti", "Ti", "Ni", "Ni", "Ni", "Ni", "Ni", "Ni", "Ni", "Ni", "Ti", "Ti", "Ti", "Ti", "Ti", "Ti", "Ti", "Ti", "Ni", "Ni", "Ni", "Ni"], "cartesian_positions_angstrom": [[-0.95, 5.114, -14.713], [-5.318, -0.959, -14.948], [0.267, 1.662, -14.067], [-4.382, 2.556, -13.972], [-6.471, 1.15, -14.508], [-1.786, 2.796, -14.277], [-3.34, 0.007, -13.966], [-1.709, 4.514, -13.028], [-6.026, 2.037, -12.838], [-3.01, 1.741, -12.944], [-5.963, -1.516, -12.337], [0.019, 3.763, -12.092], [-1.48, 0.87, -12.02], [-4.7, 1.047, -11.793], [-2.938, 3.443, -11.77], [-7.861, -2.766, -10.58], [-6.413, -0.005, -10.846], [-1.259, 2.727, -10.812], [-4.403, -0.943, -9.924], [-6.164, 1.853, -9.857], [-3.426, 1.758, -9.756], [-1.684, 4.56, -9.814], [-7.759, -0.948, -9.85], [-4.714, -0.93, -7.914], [-6.3, 1.792, -7.883], [-7.848, -0.93, -7.91], [-1.561, 4.516, -7.865], [-3.143, 1.798, -7.833], [-6.274, -0.02, -7.331], [-1.562, 2.702, -7.317], [-4.728, 2.717, -7.3], [-3.148, -0.028, -7.298], [0.006, 5.424, -7.318], [-6.287, -0.013, -5.432], [-3.144, -0.018, -5.411], [-4.72, 2.714, -5.413], [0.003, -0.008, -5.424], [-1.563, 2.709, -5.424], [-7.857, -0.919, -4.757], [-4.72, -0.918, -4.753], [-6.292, 1.802, -4.759], [-1.567, 4.527, -4.758], [-3.142, 1.805, -4.761], [-7.864, -0.908, -2.798], [-4.718, -0.908, -2.798], [-6.291, 1.816, -2.798], [-1.573, 4.54, -2.798], [-3.145, 1.816, -2.798], [-6.291, 0.0, -2.226], [-3.145, 0.0, -2.226], [-4.718, 2.724, -2.226], [0.0, 0.0, -2.226], [-1.573, 2.724, -2.226], [-6.291, 0.0, -0.334], [-3.145, 0.0, -0.334], [-4.718, 2.724, -0.334], [0.0, 0.0, -0.334], [-1.573, 2.724, -0.334], [-7.864, -0.908, 0.334], [-4.718, -0.908, 0.334], [-6.291, 1.816, 0.334], [-1.573, 4.54, 0.334], [-3.145, 1.816, 0.334], [-7.864, -0.908, 2.3], [-4.718, -0.908, 2.3], [-6.291, 1.816, 2.3], [-1.573, 4.54, 2.3], [-3.145, 1.816, 2.3], [-6.291, 0.0, 2.872], [-3.145, 0.0, 2.872], [-4.718, 2.724, 2.872], [0.0, 0.0, 2.872], [-1.573, 2.724, 2.872], [-6.293, 0.004, 4.761], [-3.146, 0.0, 4.765], [-4.721, 2.724, 4.766], [-0.002, -0.001, 4.767], [-1.574, 2.728, 4.761], [-7.866, -0.904, 5.423], [-4.724, -0.905, 5.426], [-6.293, 1.815, 5.435], [-1.576, 4.54, 5.435], [-3.144, 1.818, 5.425], [-6.307, -0.011, 7.986], [-1.566, 2.714, 7.984], [-7.868, -0.903, 7.374], [-4.73, -0.904, 7.383], [-3.142, 1.819, 7.383], [-3.164, 0.006, 7.96], [-4.71, 2.73, 7.956], [-1.579, 4.54, 7.406], [-6.294, 1.815, 7.405], [-0.005, 0.02, 7.96], [-3.183, 0.012, 9.847], [-4.693, 2.738, 9.839], [-7.87, -2.675, 9.846], [-6.285, 1.836, 10.526], [-1.588, 4.558, 10.532], [-1.549, 2.698, 9.878], [-6.328, -0.03, 9.881], [-3.11, 1.799, 10.672], [-4.768, -0.928, 10.676], [-0.009, 1.745, 10.875], [-2.029, 3.114, 13.076], [-5.857, 0.395, 13.079], [-1.966, 0.447, 13.055], [-5.93, 3.161, 13.05], [-3.953, 1.775, 13.581], [-3.942, -0.962, 13.565], [-0.008, 4.468, 13.295], [-0.02, 1.794, 13.594], [-1.975, 1.775, 15.239], [-5.916, -0.961, 15.214], [-1.946, 4.494, 15.1], [-5.935, 1.775, 15.145], [0.011, 0.422, 15.754], [-3.959, 3.137, 15.861], [0.006, 3.146, 15.778], [-3.975, 0.397, 15.778], [-1.917, 1.736, 17.809], [-6.078, -0.896, 17.984], [-1.967, 4.475, 17.576], [-5.836, 1.838, 17.758], [-0.029, 0.175, 18.433], [-3.926, 3.403, 18.402], [-0.113, 3.141, 18.45], [-4.028, 0.425, 18.261]]}}, {"contact_face": "(011)", "contact_strains_percent": [1.1, -5.0], "area_angstrom2": 51.4, "formula": "Al24Ga22N54Ni24Ti30", "electron_barrier_eV": 1.0, "hole_barrier_eV": 3.19, "interface_energy_J_per_m2": -0.97, "rough_electron_barrier_at_the_opposite_face_eV": 2.1, "k_mesh": [4, 4, 1], "largest_force_eV_per_angstrom": 0.096, "relaxation_settled": true, "thickest_mixed_layer_angstrom": 0.3, "contact_atoms": 54, "contact_atoms_over_3.6_angstrom_from_the_semiconductors": 30, "structure_from_the_learned_potential": {"lattice_angstrom": [[-6.291, 0.0, 0.0], [1.573, -8.172, 0.0], [4.03, -0.065, 35.625]], "species": ["Ti", "Ti", "Ti", "Ni", "Ni", "Ni", "Ni", "Ni", "Ni", "Ti", "Ti", "N", "Ti", "Ti", "Ti", "N", "Ti", "N", "N", "N", "N", "Ga", "Ga", "Ga", "Ga", "N", "N", "N", "N", "N", "N", "Al", "Al", "Al", "Al", "Al", "Al", "N", "N", "N", "N", "N", "N", "Ga", "Ga", "Ga", "Ga", "Ga", "Ga", "N", "N", "N", "N", "N", "N", "Al", "Al", "Al", "Al", "Al", "Al", "N", "N", "N", "N", "N", "N", "Ga", "Ga", "Ga", "Ga", "Ga", "Ga", "N", "N", "N", "N", "N", "N", "Al", "Al", "Al", "Al", "Al", "Al", "N", "N", "N", "N", "N", "N", "Ga", "Ga", "Ga", "Ga", "Ga", "Ga", "Al", "N", "N", "N", "N", "Al", "N", "Al", "Al", "Al", "N", "Al", "N", "N", "N", "Ti", "N", "N", "Ti", "N", "Ti", "Ti", "Ti", "Ti", "Ni", "Ni", "Ni", "Ni", "Ni", "Ni", "Ti", "Ti", "Ti", "Ti", "Ti", "Ti", "Ni", "Ni", "Ni", "Ni", "Ni", "Ni", "Ti", "Ti", "Ti", "Ti", "Ti", "Ti", "Ni", "Ni", "Ni", "Ni", "Ni", "Ni", "Ti", "Ti", "Ti"], "cartesian_positions_angstrom": [[0.032, -4.089, -15.342], [-0.568, -1.293, -15.308], [0.4, -6.795, -15.092], [-2.605, -0.303, -14.076], [-1.868, -2.985, -14.044], [-1.64, -5.735, -13.944], [-4.606, -3.189, -13.869], [-5.011, -0.79, -13.826], [-4.313, -5.724, -13.776], [-0.012, -4.42, -12.28], [0.013, -7.323, -12.001], [-1.583, -3.034, -12.078], [-3.1, -7.283, -12.129], [-3.106, -4.38, -12.079], [-3.19, -1.68, -11.977], [-4.701, -3.159, -11.96], [0.067, -1.76, -11.835], [-1.571, -8.018, -11.003], [-4.687, -7.96, -11.14], [-3.116, -5.667, -10.689], [0.013, -5.636, -10.778], [-4.714, -6.246, -9.874], [-1.544, -6.27, -9.845], [-4.485, -1.234, -9.774], [-0.643, -2.273, -9.337], [-4.732, -6.36, -7.97], [-1.542, -6.367, -7.963], [-4.658, -0.888, -7.909], [-0.068, -3.526, -7.854], [-1.482, -1.023, -7.9], [-3.165, -3.626, -7.776], [-1.678, -2.772, -7.126], [0.02, -0.014, -7.339], [-3.142, -5.404, -7.347], [-3.042, -0.032, -7.368], [-0.006, -5.371, -7.372], [-4.696, -2.76, -7.283], [-3.139, -5.47, -5.446], [-4.725, -2.714, -5.394], [-0.0, -5.443, -5.473], [-1.581, -2.724, -5.294], [-1.544, -8.179, -5.473], [0.025, 0.012, -5.462], [-4.717, -6.354, -4.773], [0.009, -3.639, -4.732], [-1.565, -6.361, -4.78], [-3.163, -3.65, -4.748], [-4.699, -0.902, -4.768], [-1.547, -0.89, -4.741], [-4.718, -6.356, -2.798], [0.0, -3.632, -2.798], [-1.573, -6.356, -2.798], [-3.145, -3.632, -2.798], [-4.718, -0.908, -2.798], [-1.573, -0.908, -2.798], [-3.145, -5.448, -2.226], [-4.718, -2.724, -2.226], [0.0, -5.448, -2.226], [-1.573, -2.724, -2.226], [-1.573, -8.172, -2.226], [0.0, 0.0, -2.226], [-3.145, -5.448, -0.334], [-4.718, -2.724, -0.334], [0.0, -5.448, -0.334], [-1.573, -2.724, -0.334], [-1.573, -8.172, -0.334], [0.0, 0.0, -0.334], [-4.718, -6.356, 0.334], [0.0, -3.632, 0.334], [-1.573, -6.356, 0.334], [-3.145, -3.632, 0.334], [-4.718, -0.908, 0.334], [-1.573, -0.908, 0.334], [-4.718, -6.356, 2.3], [0.0, -3.632, 2.3], [-1.573, -6.356, 2.3], [-3.145, -3.632, 2.3], [-4.718, -0.908, 2.3], [-1.573, -0.908, 2.3], [-3.145, -5.448, 2.872], [-4.718, -2.724, 2.872], [0.0, -5.448, 2.872], [-1.573, -2.724, 2.872], [-1.573, -8.172, 2.872], [0.0, 0.0, 2.872], [-3.148, -5.438, 4.783], [-4.721, -2.722, 4.783], [-0.005, -5.444, 4.772], [-1.578, -2.719, 4.786], [-1.578, -8.17, 4.777], [0.0, -0.002, 4.787], [-4.727, -6.35, 5.406], [-0.002, -3.629, 5.401], [-1.572, -6.356, 5.42], [-3.15, -3.624, 5.405], [-4.713, -0.906, 5.422], [-1.581, -0.903, 5.428], [-3.158, -5.461, 7.909], [-0.004, -3.645, 7.376], [-4.734, -6.352, 7.387], [-1.577, -0.913, 7.419], [-1.575, -6.368, 7.42], [-1.555, -2.735, 7.929], [-3.144, -3.636, 7.406], [1.568, -8.164, 7.934], [-4.738, -2.73, 7.918], [-0.008, -5.444, 7.967], [-4.707, -0.899, 7.429], [-1.56, -8.168, 8.007], [-1.518, -2.756, 9.832], [1.572, -8.157, 9.836], [-0.008, -5.44, 9.89], [-3.206, -3.63, 10.503], [-4.8, -2.74, 9.808], [-1.545, -8.142, 9.986], [-4.737, -0.937, 10.609], [-3.199, -5.485, 9.803], [-4.713, -6.343, 10.686], [-1.512, -0.97, 10.617], [-0.01, -3.668, 10.828], [-1.606, -6.204, 10.746], [-2.779, -2.225, 12.512], [-2.93, 0.186, 12.242], [-1.928, -4.413, 12.469], [1.087, -2.076, 12.824], [2.373, -7.731, 12.697], [1.842, -4.555, 12.684], [-0.27, -3.762, 13.996], [-0.932, -1.036, 13.788], [0.275, -6.445, 13.571], [-2.735, -6.015, 13.915], [-3.843, -0.515, 14.322], [-3.429, -3.252, 14.538], [1.564, -5.073, 15.305], [1.954, -7.575, 15.214], [0.881, -1.998, 15.404], [-0.939, -5.357, 15.78], [-2.042, 0.267, 15.78], [-1.538, -2.483, 15.859], [-2.9, -4.326, 17.099], [-2.529, -6.995, 16.87], [-3.513, -1.528, 17.106], [0.911, -6.318, 17.322], [-0.262, -0.806, 17.231], [0.357, -3.615, 17.175], [-1.102, -5.414, 18.439], [-2.25, 0.201, 18.431], [-1.609, -2.59, 18.414], [-3.568, -5.794, 19.014], [-4.725, -0.151, 18.916], [-4.032, -3.073, 18.963], [0.771, -4.63, 20.05], [1.116, -7.376, 20.195], [0.28, -1.937, 19.937]]}, "structure_relaxed_in_r2scan": {"lattice_angstrom": [[-6.291, 0.0, 0.0], [1.573, -8.172, 0.0], [4.106, -0.169, 35.661]], "species": ["Ti", "Ti", "Ti", "Ni", "Ni", "Ni", "Ni", "Ni", "Ni", "Ti", "Ti", "N", "Ti", "Ti", "Ti", "N", "Ti", "N", "N", "N", "N", "Ga", "Ga", "Ga", "Ga", "N", "N", "N", "N", "N", "N", "Al", "Al", "Al", "Al", "Al", "Al", "N", "N", "N", "N", "N", "N", "Ga", "Ga", "Ga", "Ga", "Ga", "Ga", "N", "N", "N", "N", "N", "N", "Al", "Al", "Al", "Al", "Al", "Al", "N", "N", "N", "N", "N", "N", "Ga", "Ga", "Ga", "Ga", "Ga", "Ga", "N", "N", "N", "N", "N", "N", "Al", "Al", "Al", "Al", "Al", "Al", "N", "N", "N", "N", "N", "N", "Ga", "Ga", "Ga", "Ga", "Ga", "Ga", "Al", "N", "N", "N", "N", "Al", "N", "Al", "Al", "Al", "N", "Al", "N", "N", "N", "Ti", "N", "N", "Ti", "N", "Ti", "Ti", "Ti", "Ti", "Ni", "Ni", "Ni", "Ni", "Ni", "Ni", "Ti", "Ti", "Ti", "Ti", "Ti", "Ti", "Ni", "Ni", "Ni", "Ni", "Ni", "Ni", "Ti", "Ti", "Ti", "Ti", "Ti", "Ti", "Ni", "Ni", "Ni", "Ni", "Ni", "Ni", "Ti", "Ti", "Ti"], "cartesian_positions_angstrom": [[-0.058, -4.004, -15.392], [-0.67, -1.232, -15.282], [0.255, -6.705, -15.12], [-2.703, -0.246, -14.103], [-1.946, -2.975, -14.067], [-1.697, -5.689, -14.044], [-4.703, -3.217, -13.894], [-5.141, -0.72, -13.845], [-4.294, -5.915, -13.776], [-0.112, -4.454, -12.263], [-0.001, -7.377, -11.992], [-1.671, -3.064, -12.137], [-3.126, -7.254, -12.082], [-3.2, -4.386, -12.084], [-3.227, -1.641, -12.029], [-4.79, -3.195, -11.999], [0.018, -1.742, -11.843], [-1.597, -8.053, -10.93], [-4.672, -7.983, -11.079], [-3.128, -5.658, -10.669], [-0.025, -5.66, -10.759], [-4.737, -6.266, -9.874], [-1.56, -6.291, -9.834], [-4.552, -1.086, -9.85], [-0.628, -2.318, -9.354], [-4.734, -6.358, -7.961], [-1.548, -6.371, -7.936], [-4.672, -0.876, -7.943], [-0.072, -3.538, -7.853], [-1.492, -1.025, -7.891], [-3.162, -3.63, -7.77], [-1.677, -2.771, -7.138], [0.005, -0.012, -7.348], [-3.148, -5.409, -7.352], [-3.049, -0.039, -7.378], [-0.006, -5.377, -7.375], [-4.7, -2.752, -7.319], [-3.142, -5.474, -5.436], [-4.733, -2.706, -5.409], [0.008, -5.438, -5.464], [-1.587, -2.728, -5.296], [-1.547, -8.175, -5.466], [0.016, 0.007, -5.449], [-4.717, -6.357, -4.774], [0.006, -3.631, -4.75], [-1.563, -6.36, -4.782], [-3.176, -3.652, -4.758], [-4.701, -0.896, -4.771], [-1.557, -0.895, -4.754], [-4.718, -6.356, -2.798], [0.0, -3.632, -2.798], [-1.573, -6.356, -2.798], [-3.145, -3.632, -2.798], [-4.718, -0.908, -2.798], [-1.573, -0.908, -2.798], [-3.145, -5.448, -2.226], [-4.718, -2.724, -2.226], [0.0, -5.448, -2.226], [-1.573, -2.724, -2.226], [-1.573, -8.172, -2.226], [0.0, 0.0, -2.226], [-3.145, -5.448, -0.334], [-4.718, -2.724, -0.334], [0.0, -5.448, -0.334], [-1.573, -2.724, -0.334], [-1.573, -8.172, -0.334], [0.0, 0.0, -0.334], [-4.718, -6.356, 0.334], [0.0, -3.632, 0.334], [-1.573, -6.356, 0.334], [-3.145, -3.632, 0.334], [-4.718, -0.908, 0.334], [-1.573, -0.908, 0.334], [-4.718, -6.356, 2.3], [0.0, -3.632, 2.3], [-1.573, -6.356, 2.3], [-3.145, -3.632, 2.3], [-4.718, -0.908, 2.3], [-1.573, -0.908, 2.3], [-3.145, -5.448, 2.872], [-4.718, -2.724, 2.872], [0.0, -5.448, 2.872], [-1.573, -2.724, 2.872], [-1.573, -8.172, 2.872], [0.0, 0.0, 2.872], [-3.143, -5.444, 4.776], [-4.719, -2.719, 4.774], [-0.004, -5.444, 4.766], [-1.573, -2.719, 4.77], [-1.572, -8.168, 4.77], [0.002, 0.002, 4.772], [-4.724, -6.351, 5.417], [-0.003, -3.63, 5.424], [-1.569, -6.356, 5.43], [-3.144, -3.624, 5.427], [-4.714, -0.901, 5.43], [-1.574, -0.904, 5.427], [-3.152, -5.449, 7.926], [-0.006, -3.632, 7.387], [-4.729, -6.347, 7.38], [-1.571, -0.903, 7.395], [-1.567, -6.359, 7.407], [-1.563, -2.714, 7.974], [-3.144, -3.622, 7.402], [1.571, -8.159, 7.948], [-4.732, -2.72, 7.954], [0.0, -5.437, 7.978], [-4.71, -0.897, 7.406], [-1.56, -8.17, 7.995], [-1.551, -2.699, 9.872], [1.578, -8.139, 9.834], [0.004, -5.43, 9.888], [-3.178, -3.606, 10.595], [-4.771, -2.722, 9.838], [-1.53, -8.179, 9.917], [-4.733, -0.892, 10.642], [-3.174, -5.46, 9.804], [-4.697, -6.305, 10.685], [-1.507, -0.885, 10.709], [-0.008, -3.616, 10.804], [-1.598, -6.232, 10.677], [-2.599, -2.168, 12.579], [-3.022, 0.231, 12.412], [-1.958, -4.539, 12.47], [1.183, -2.146, 12.822], [2.31, -7.675, 12.73], [1.747, -4.744, 12.724], [-0.316, -3.776, 13.911], [-0.816, -1.047, 13.808], [0.203, -6.509, 13.596], [-2.772, -6.023, 14.033], [-3.878, -0.56, 14.383], [-3.393, -3.324, 14.41], [1.496, -5.008, 15.318], [1.945, -7.57, 15.279], [0.92, -2.159, 15.398], [-0.995, -5.363, 15.788], [-2.062, 0.199, 15.806], [-1.547, -2.523, 15.834], [-2.948, -4.321, 17.061], [-2.495, -7.012, 16.954], [-3.518, -1.574, 17.131], [0.831, -6.37, 17.281], [-0.236, -0.884, 17.226], [0.309, -3.659, 17.229], [-1.133, -5.405, 18.421], [-2.247, 0.147, 18.439], [-1.665, -2.596, 18.4], [-3.612, -5.828, 18.961], [-4.716, -0.265, 18.939], [-4.089, -3.099, 18.986], [0.737, -4.725, 20.119], [1.11, -7.462, 20.138], [0.221, -2.009, 20.003]]}}], "notes_on_the_results": {"notes": ["in cells 1 and 2 the two interfaces together hold much more N than the semiconductor's formula gives, as the search could add and remove atoms; a real contact with less N to draw on could have another barrier", "a negative interface energy may mean that the two crystals gain by reacting, or may come from where a free chemical potential was put in its range. The barrier is that of the arrangements found, and another search could give a different one", "the search could add or remove atoms at the chemical potentials given, as if from a reservoir, and the interface energy includes what that gained; had the two crystals been their only source, with pure elements left over or the alloy's proportions shifted, the same cells would give 0.22 J/m², or less if those elements reacted in turn"]}, "run_times": ["structure search with the learned potential PET-MAD, 8 runs (127 to 164 atoms): 714 to 1,245 s each on 16 vCPUs (AMD EPYC).", "r²SCAN relaxation in our DFT code, 2 runs (127 to 154 atoms): 209 to 727 s each on 16 vCPUs (AMD EPYC).", "r²SCAN single point in our DFT code (127 atoms): 1,421 s on 16 vCPUs (Intel Xeon).", "r²SCAN single point in our DFT code (154 atoms): 133 s on 16 vCPUs (AMD EPYC)."]}